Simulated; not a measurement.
{"formula": "Sc3Cu3Zn8", "space_group": "Immm", "property": "relaxed structure and formation energy", "method": {"name": "r²SCAN", "program": "dft", "known_error": "On alloys and other crystals with few anions or none in our tests, it missed measured formation enthalpies by 0.05 eV per atom and volumes by 1.5% on average. Its competing phases and elements may have used any of our builds. Put on one zero, their energies agreed within 0.13 meV per atom in nine of ten, but about one magnetic run in fifty ended in another state."}, "notes": ["The hull is built from a list of measured and predicted phases of these elements, in the same method. Most of those were relaxed by a learned potential and then loosely by DFT, which in a few left the potential's cell as it was.", "In our tests the cohesive energies of 22 transition metals missed by 0.4 eV per atom on average, and a compound carries its elements' errors in proportion.", "The states at the Fermi level are averaged over about 0.1 eV.", "A label such as Sc1 counts that element's sites, in the structure's order.", "The formation energy is relative to hcp Sc (ferromagnetic in r²SCAN, unlike the real metal; the moments lower that metal by about 40 meV per Sc atom), fcc Cu and hcp Zn.", "Our list of phases has no other structure of this formula, so none was compared."], "structure": {"cell": {"a": 4.221, "b": 8.51, "c": 12.019}, "sites": [["Sc", "2a", 0, 0, 0], ["Sc", "4i", 0, 0, 0.2919], ["Cu", "2d", 0.5, 0, 0.5], ["Cu", "4h", 0, 0.1639, 0.5], ["Zn", "8l", 0, 0.2872, 0.1309], ["Zn", "8l", 0, 0.358, 0.3448]], "relaxed_in": "r²SCAN", "before_relaxation": {"source": "a calculated one from the Alexandria database", "space_group": "Immm", "cell": {"a": 4.265, "b": 9.178, "c": 11.41}, "sites": [["Sc", "2a", 0, 0, 0], ["Sc", "4i", 0, 0, 0.2903], ["Cu", "2d", 0.5, 0, 0.5], ["Cu", "4h", 0, 0.1527, 0.5], ["Zn", "8l", 0, 0.2815, 0.1338], ["Zn", "8l", 0, 0.3651, 0.3578]]}}, "values": {"formation_energy_eV_per_atom": -0.28, "energy_above_hull_meV_per_atom": 44, "cohesive_energy_eV_per_atom": 2.82, "band_gap_eV": 0.0, "states_at_fermi_level_per_eV_per_atom": 0.58, "unenhanced_sommerfeld_coefficient_mJ_per_K2_per_mol_of_atoms": 1.37, "density_g_per_cm3": 6.53, "volume_Å3_per_atom": 15.42, "magnetic_order": "none", "dimensions_of_bonding": 3, "is_polar": false, "nearest_neighbours_Å": {"Cu–Zn": 2.4, "Zn–Zn": 2.42, "Sc–Cu": 2.86, "Sc–Zn": 2.91}, "neighbours": {"Sc1": "12 Zn (4 at 2.91 and 8 at 3.06 Å) and 2 Sc at 3.51 Å", "Sc2": "4 Cu (2 at 2.86 and 2 at 3.27 Å), 12 Zn (8 at 2.93, 2 at 3.11 and 2 at 3.12 Å) and 1 Sc at 3.51 Å", "Cu1": "4 Zn at 2.40 Å, 4 Cu at 2.53 Å and 4 Sc at 3.27 Å", "Cu2": "6 Zn (2 at 2.49 and 4 at 2.67 Å), 3 Cu (2 at 2.53 and 1 at 2.79 Å) and 2 Sc at 2.86 Å", "Zn1": "3 Cu (1 at 2.40 and 2 at 2.67 Å), 3 Zn (2 at 2.46 and 1 at 2.64 Å) and 4 Sc (1 at 2.91, 2 at 2.93 and 1 at 3.12 Å)", "Zn2": "4 Zn (1 at 2.42, 2 at 2.46 and 1 at 2.64 Å), 1 Cu at 2.49 Å and 5 Sc (2 at 2.93, 2 at 3.06 and 1 at 3.11 Å)"}, "lowest_mixture_of_other_formulas": [{"formula": "Sc6Cu7Zn16", "space_group": "Fm-3m", "share_of_atoms": 0.888, "formation_energy_eV_per_atom": -0.318, "structure_is_by_analogy": true}, {"formula": "ScZn3", "space_group": "Pnma", "share_of_atoms": 0.082, "formation_energy_eV_per_atom": -0.359, "structure_is_by_analogy": true}, {"formula": "ScZn2", "space_group": "P6/mmm", "share_of_atoms": 0.031, "formation_energy_eV_per_atom": -0.407, "structure_is_by_analogy": true}], "energy_above_that_mixture_meV_per_atom": 44}, "notes_on_the_results": {"notes": ["DFT reaches this structure both by itself and after a learned potential has taken the relaxation's first steps. No distortion of lower symmetry was looked for, except any that an order of spins or orbitals brings, so the crystal may be unstable against one.", "No lower state came from starting with parallel or opposed spins."]}, "run_times": {"relaxation_and_ground_state": ["The learned potential PET-MAD, first guess at the structure, which DFT may not use (14 atoms): 18 s on 4 vCPUs (AMD EPYC).", "r²SCAN single point, 9 runs (14 atoms): from 16 s (144 k-points, light settings) to 61 s (144 k-points, spin-polarised, light settings) on 4 vCPUs (Intel Xeon), summing to 5.6 min.", "r²SCAN single point, 4 runs: from 8 s (14 atoms, 400 k-points) to 51 s (28 atoms, 72 k-points, spin-polarised, light settings) on 16 vCPUs, summing to 1.7 min.", "r²SCAN relaxation, 4 runs (14 atoms): from 6 s (80 k-points, 3 steps) to 42 s (288 k-points, 7 steps) on 16 vCPUs, summing to 84 s.", "r²SCAN single point with band energies (14 atoms, 288 k-points, bands at 193 k-points): 17 s on 16 vCPUs (AMD EPYC).", "Together these used 77 vCPU-minutes."]}}